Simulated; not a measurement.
{"material": "amorphous SiO₂/largely crystalline HfO₂ with an oxide layer of 75% Gd and 25% In", "family": "dipole layers between amorphous silica and largely crystalline hafnia", "design": {"dopant": "Gd", "codopant": "In", "share": 25}, "added_cations_1e14_per_cm2": {"Gd": 5.44, "In": 1.81}, "method": "Learned potentials made this structure. NEP89 quenched the two films, and PET-MAD relaxed them, and then, with every mass set to 25 u, melted the middle of the stack at 5000 K, held it at 3200 K for 4.5 ps, cooled it to 1400 K in 9 ps and then to 100 K, and relaxed it. r²SCAN in VASP at 420 eV (PAW, Γ point, dipole correction) then relaxed it for up to 12 steps, towards 0.12 eV/Å. Atoms tagged 0 stayed where the potentials put them, and those tagged 2 moved as one body. A threshold shift is the vacuum step of a blank, which is the same stack with a layer of HfO₂, less this stack's. The learned potential is poor for open 4f shells, so it melted Y in place of Gd, and only the DFT relaxation tells the two apart. There Gd is trivalent, with its 4f electrons held in the core, so their levels are left out of the gap. Our DFT code has no PAW file of Eu, Gd or Yb with 4f in the core, so VASP calculated these cells. The undoped ones are our DFT code's.", "check_against_measurements": "This method missed its check: for six elements, differences between mean shifts were 0.32 V off, where 0.25 was allowed and predicting no change gives 0.44. That supports a large change's direction, and not its size. The other quantities are unchecked. Measured with Gd alone, in other stacks: about −0.35 V from a cap of unknown dose, though +0.11 V without the gate's silicon overlayer (Caraveo-Frescas et al., Applied Physics Letters, 2012). No measured shift was compared for In.", "limits": "There is no silicon channel, gate metal or fixed charge, and the layer was put at the interface by hand. The potentials have no explicit long-range electrostatics. PET-MAD's energies favour large dipoles more than r²SCAN's do, so it probably exaggerates differences between layers. The slab's free faces can set its gap. The melt's height is fixed by an assumed volume for each oxide, which the added thickness mostly repeats.", "note": "This is one small glass. Its step scatters from glass to glass by 0.6 to 1.2 V, depending on the layer, so only the mean of many is a prediction. A state's shares are of its weight inside VASP's PAW spheres, and another division would give other shares.", "zero_of_the_shifts": "The blank only adds HfO₂ to HfO₂, which should shift nothing, yet its vacuum step lies 0.26 ± 0.05 V from that of the stack with no layer, for an unknown cause. So the zero of these shifts is unsure by about that much, and those from the blank were mostly more negative than the measured ones.", "threshold_shift_of_all_cells_V": {"mean": -0.324, "standard_error": 0.075, "cells": 127, "mean_from_the_stack_with_no_layer": -0.064}, "r2SCAN": {"vacuum_step_hafnia_less_silica_eV": -0.423, "slab_gap_eV": 4.03, "highest_filled_state_shares": {"O": 0.89, "Si": 0.0, "Hf": 0.04, "Gd": 0.05, "In": 0.02}, "lowest_empty_state_shares": {"O": 0.37, "Si": 0.06, "Hf": 0.05, "Gd": 0.2, "In": 0.32}, "threshold_shift_V": -1.121, "largest_force_left_eV_per_angstrom": 0.112, "dopants": {"Gd": {"effective_coordination_number": 5.42, "oxygen_bond_angstrom": 2.291, "share_of_its_oxygens_on_Si": 0.54, "share_of_its_oxygens_on_Hf": 0.46}, "In": {"effective_coordination_number": 4.99, "oxygen_bond_angstrom": 2.11, "share_of_its_oxygens_on_Si": 0.36, "share_of_its_oxygens_on_Hf": 0.55}}, "Si_O_Si_bridges": 41, "oxygens_on_one_Si": 14, "O_O_bonds": 0}, "structure_from_the_learned_potentials": {"cell_angstrom": [10.5, 10.5, 29.0], "elements": "O Si Si Si O O O Si O O O O O O O Si O O Si Si O O Si O O Si O O Si O Si O Si O Si O O O Si O O O O O Si Si O O O Si O O O O Si O O Si O O O O O Si O Si O Si Si Si O O O O O Hf O Hf O O Hf Hf Hf Hf Hf O O O Hf O O O O Hf O Hf O O O O O O O O O O O O O Hf O Hf Hf O Hf Hf O O O O Hf Hf O O O Hf O O Hf O Hf Hf Hf O O O Hf O O O O Hf O O O Gd O O O O O Gd O Gd Gd In Gd O O O Gd O In O", "tags": "11101010011010101100010010001110100001111110111101101010100001010011101011112111111121212122222122121222122212212221111121112221112222112212212111111111111111111111", "positions_angstrom": [[8.136, 5.594, 16.64], [5.864, 9.374, 10.139], [3.043, 8.614, 10.283], [6.634, 8.382, 7.363], [8.034, 4.525, 10.828], [3.826, 2.789, 8.678], [6.2, 0.327, 10.796], [9.465, 2.589, 8.13], [0.504, 2.255, 7.667], [7.279, 3.474, 15.096], [1.975, 8.272, 9.103], [0.215, 10.23, 7.624], [6.012, 8.177, 11.241], [9.564, 5.928, 5.943], [9.161, 2.352, 9.686], [0.152, 10.073, 5.989], [0.175, 5.266, 18.648], [1.425, 5.451, 12.773], [8.408, 1.641, 5.694], [4.251, 2.934, 7.138], [5.741, 6.997, 7.365], [8.92, 2.411, 12.282], [5.97, 5.375, 7.286], [7.142, 5.053, 6.222], [3.623, 7.245, 10.929], [5.689, 0.572, 5.956], [8.088, 7.968, 6.82], [10.138, 7.206, 8.254], [1.333, 4.918, 11.248], [4.764, 6.736, 13.281], [6.503, 4.487, 10.301], [8.391, 1.663, 7.329], [2.93, 2.479, 9.99], [6.766, 9.087, 8.805], [2.854, 0.858, 6.002], [1.548, 0.157, 5.329], [4.211, 0.313, 5.286], [1.688, 1.424, 9.728], [0.604, 7.475, 9.522], [5.609, 5.522, 11.138], [2.518, 3.863, 10.751], [0.516, 8.741, 13.344], [3.872, 1.698, 11.122], [4.683, 4.481, 6.839], [0.643, 9.317, 11.868], [5.285, 10.246, 15.167], [3.228, 2.44, 18.207], [0.045, 3.984, 11.124], [3.076, 2.492, 6.076], [8.14, 4.874, 15.175], [1.107, 6.078, 10.151], [6.43, 4.784, 8.721], [10.427, 8.39, 10.702], [9.149, 4.119, 7.734], [5.022, 6.938, 11.724], [2.651, 0.53, 7.612], [4.292, 9.452, 9.694], [9.586, 7.378, 6.72], [9.504, 0.503, 5.295], [8.792, 3.213, 5.295], [6.974, 1.133, 5.105], [6.066, 2.949, 10.549], [6.045, 9.573, 6.45], [9.119, 3.343, 10.969], [5.433, 1.809, 6.992], [8.686, 4.574, 6.24], [9.279, 0.838, 14.179], [10.084, 1.447, 12.927], [5.55, 1.687, 11.395], [1.196, 0.878, 8.246], [0.963, 2.212, 13.414], [10.424, 8.464, 5.823], [1.432, 0.589, 16.32], [9.63, 4.798, 14.52], [3.092, 7.861, 18.018], [7.376, 1.463, 14.908], [10.189, 1.194, 22.08], [4.717, 6.55, 18.304], [5.205, 4.945, 19.426], [8.289, 4.877, 19.681], [5.028, 1.114, 18.456], [10.101, 3.748, 19.728], [10.236, 9.077, 19.743], [6.696, 9.022, 19.729], [6.689, 4.973, 23.468], [1.478, 2.878, 20.16], [4.94, 8.925, 23.833], [3.316, 3.589, 14.347], [4.94, 7.557, 22.362], [6.661, 10.081, 14.351], [3.185, 3.722, 21.882], [6.689, 6.44, 22.074], [10.192, 3.722, 21.885], [10.188, 4.971, 23.471], [3.187, 1.193, 22.077], [8.41, 1.097, 18.516], [4.936, 3.675, 23.833], [1.442, 8.921, 23.834], [6.705, 2.431, 18.282], [10.188, 6.441, 22.078], [4.93, 10.281, 19.999], [1.441, 3.674, 23.845], [1.438, 0.864, 23.895], [8.439, 0.868, 23.894], [1.476, 7.874, 20.244], [8.435, 6.119, 23.892], [6.696, 3.72, 21.885], [4.94, 0.866, 23.887], [4.921, 2.482, 20.204], [4.939, 2.307, 22.361], [6.696, 8.97, 21.879], [1.436, 1.214, 18.228], [1.438, 7.556, 22.36], [1.438, 6.118, 23.892], [8.44, 7.558, 22.36], [3.304, 3.777, 19.671], [1.35, 5.572, 15.907], [8.449, 7.757, 20.234], [1.146, 8.122, 16.064], [2.894, 5.407, 18.576], [10.189, 10.218, 23.465], [3.145, 9.139, 19.754], [8.45, 2.432, 20.243], [10.183, 2.396, 18.257], [3.191, 6.442, 22.078], [6.691, 10.221, 23.464], [10.191, 8.97, 21.878], [3.333, 10.442, 18.06], [6.717, 3.694, 19.804], [3.83, 10.401, 14.426], [1.438, 2.309, 22.369], [8.441, 2.311, 22.367], [3.188, 10.218, 23.464], [8.444, 3.676, 23.844], [6.67, 7.524, 18.18], [10.224, 7.763, 18.19], [3.188, 4.97, 23.469], [6.692, 1.192, 22.074], [4.854, 7.744, 20.126], [4.941, 6.118, 23.895], [8.442, 8.924, 23.835], [1.376, 6.563, 17.653], [3.188, 8.97, 21.877], [10.117, 10.383, 18.109], [5.582, 1.871, 12.993], [6.875, 7.575, 15.793], [2.23, 9.461, 11.422], [0.016, 0.321, 11.846], [5.06, 6.068, 16.401], [6.674, 10.37, 18.221], [7.145, 5.879, 14.34], [3.266, 1.7, 13.393], [1.468, 10.412, 19.81], [5.058, 5.012, 14.537], [2.847, 9.343, 16.216], [8.633, 6.474, 18.474], [10.003, 9.946, 15.892], [8.924, 8.125, 15.4], [5.068, 8.925, 16.073], [8.441, 10.213, 19.995], [0.07, 6.972, 14.512], [5.535, 1.142, 16.016], [1.251, 4.101, 14.44], [8.361, 0.928, 16.475]]}, "structure_after_r2SCAN": {"cell_angstrom": [10.5, 10.5, 29.0], "elements": "O Si Si Si O O O Si O O O O O O O Si O O Si Si O O Si O O Si O O Si O Si O Si O Si O O O Si O O O O O Si Si O O O Si O O O O Si O O Si O O O O O Si O Si O Si Si Si O O O O O Hf O Hf O O Hf Hf Hf Hf Hf O O O Hf O O O O Hf O Hf O O O O O O O O O O O O O Hf O Hf Hf O Hf Hf O O O O Hf Hf O O O Hf O O Hf O Hf Hf Hf O O O Hf O O O O Hf O O O Gd O O O O O Gd O Gd Gd In Gd O O O Gd O In O", "tags": "11101010011010101100010010001110100001111110111101101010100001010011101011112111111121212122222122121222122212212221111121112221112222112212212111111111111111111111", "positions_angstrom": [[8.304, 5.088, 16.11], [5.9, 9.225, 10.183], [3.058, 8.46, 10.385], [6.634, 8.382, 7.363], [8.025, 4.427, 10.804], [3.826, 2.789, 8.678], [6.239, 0.162, 10.86], [9.465, 2.589, 8.13], [0.504, 2.255, 7.667], [7.29, 2.872, 14.918], [2.046, 8.055, 9.171], [0.215, 10.23, 7.624], [6.081, 7.948, 11.185], [9.564, 5.928, 5.943], [9.161, 2.29, 9.653], [0.152, 10.073, 5.989], [0.173, 4.495, 18.452], [1.473, 5.262, 12.708], [8.408, 1.641, 5.694], [4.251, 2.934, 7.138], [5.741, 6.997, 7.365], [8.807, 2.154, 12.129], [5.97, 5.375, 7.286], [7.142, 5.053, 6.222], [3.625, 7.149, 11.157], [5.689, 0.572, 5.956], [8.088, 7.968, 6.82], [10.138, 7.206, 8.254], [1.352, 4.725, 11.198], [5.038, 6.472, 13.36], [6.494, 4.365, 10.276], [8.391, 1.663, 7.329], [2.971, 2.359, 9.977], [6.766, 9.087, 8.805], [2.854, 0.858, 6.002], [1.548, 0.157, 5.329], [4.211, 0.313, 5.286], [1.685, 1.353, 9.737], [0.667, 7.231, 9.497], [5.52, 5.307, 11.135], [2.558, 3.685, 10.798], [0.517, 8.531, 13.357], [3.924, 1.496, 11.019], [4.683, 4.481, 6.839], [0.582, 9.05, 11.852], [5.222, 9.589, 14.781], [3.211, 1.634, 17.777], [0.036, 3.818, 11.169], [3.076, 2.492, 6.076], [8.206, 4.213, 14.751], [1.153, 5.765, 9.968], [6.43, 4.784, 8.721], [10.494, 7.972, 10.775], [9.149, 4.119, 7.734], [5.094, 6.761, 11.793], [2.651, 0.53, 7.612], [4.31, 9.287, 9.792], [9.586, 7.378, 6.72], [9.504, 0.503, 5.295], [8.792, 3.213, 5.295], [6.974, 1.133, 5.105], [6.094, 2.805, 10.493], [6.045, 9.573, 6.45], [9.092, 3.229, 10.966], [5.433, 1.809, 6.992], [8.686, 4.574, 6.24], [9.097, 0.426, 13.89], [9.915, 1.094, 12.697], [5.578, 1.55, 11.366], [1.196, 0.878, 8.246], [0.84, 1.739, 13.175], [10.424, 8.464, 5.823], [1.462, -0.032, 15.921], [9.672, 4.103, 14.081], [3.137, 7.051, 17.584], [7.239, 0.887, 14.686], [10.139, 0.259, 21.629], [4.681, 5.67, 17.887], [5.164, 4.034, 18.956], [8.219, 3.936, 19.124], [4.984, 0.256, 18.035], [10.054, 2.887, 19.306], [10.189, 8.268, 19.333], [6.632, 8.136, 19.308], [6.639, 4.038, 23.017], [1.439, 1.936, 19.693], [4.89, 7.99, 23.382], [3.219, 3.009, 14.056], [4.891, 6.622, 21.911], [6.554, 9.617, 13.893], [3.135, 2.787, 21.431], [6.639, 5.506, 21.623], [10.142, 2.787, 21.434], [10.139, 4.036, 23.02], [3.137, 0.258, 21.626], [8.361, 0.239, 18.156], [4.886, 2.741, 23.382], [1.392, 7.986, 23.383], [6.65, 1.561, 17.869], [10.138, 5.506, 21.627], [4.88, 9.372, 19.563], [1.391, 2.74, 23.394], [1.388, -0.071, 23.444], [8.389, -0.067, 23.443], [1.447, 6.946, 19.72], [8.385, 5.184, 23.441], [6.646, 2.785, 21.434], [4.89, -0.069, 23.436], [4.869, 1.58, 19.777], [4.89, 1.372, 21.91], [6.646, 8.035, 21.428], [1.409, 0.42, 17.896], [1.388, 6.621, 21.908], [1.388, 5.183, 23.441], [8.39, 6.623, 21.909], [3.269, 2.922, 19.246], [1.19, 4.938, 15.759], [8.346, 6.853, 19.838], [1.012, 7.472, 15.876], [2.858, 4.605, 18.25], [10.139, 9.283, 23.014], [3.121, 8.275, 19.323], [8.399, 1.543, 19.826], [10.134, 1.6, 17.821], [3.141, 5.507, 21.627], [6.641, 9.287, 23.013], [10.141, 8.036, 21.427], [3.237, 9.635, 17.693], [6.652, 2.796, 19.38], [3.805, 9.716, 13.982], [1.388, 1.374, 21.918], [8.391, 1.376, 21.916], [3.138, 9.283, 23.013], [8.394, 2.741, 23.392], [6.576, 6.698, 17.756], [10.082, 6.969, 17.836], [3.138, 4.036, 23.018], [6.643, 0.258, 21.623], [4.813, 6.829, 19.713], [4.891, 5.183, 23.444], [8.392, 7.99, 23.384], [1.317, 5.87, 17.506], [3.138, 8.035, 21.426], [10.111, 9.62, 17.735], [5.567, 1.754, 12.961], [6.772, 6.865, 15.274], [2.168, 9.366, 11.433], [-0.202, -0.051, 11.609], [5.111, 5.165, 16.002], [6.644, 9.53, 17.852], [7.237, 5.133, 13.818], [3.037, 1.062, 13.188], [1.43, 9.519, 19.433], [5.158, 4.195, 14.09], [2.78, 8.612, 15.778], [8.529, 5.644, 18.09], [9.96, 9.396, 15.445], [8.776, 7.629, 14.911], [5.053, 8.271, 15.683], [8.401, 9.309, 19.589], [-0.027, 6.408, 14.309], [5.382, 0.433, 15.742], [1.243, 3.598, 14.23], [8.241, 0.183, 16.151]]}, "run_times": ["melt and quench of 2 cells with the learned potential PET-MAD, 64 runs (164 atoms): 2,525 to 8,018 s each on 4 vCPUs (AMD EPYC, Intel Xeon).", "r²SCAN relaxation in VASP, 128 runs (164 atoms): 1,011 to 12,956 s each on 16 vCPUs (AMD EPYC, Intel Xeon).", "HSE06 single point in VASP, 4 runs (164 atoms): 1,352 to 2,880 s each on 16 vCPUs (AMD EPYC)."]}